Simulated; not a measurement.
{"formula": "ScFe22B6", "space_group": "Fm-3m", "property": "magnetic ground state among collinear orders", "method": {"name": "r²SCAN", "program": "dft", "known_error": "On metals of V to Ni other than oxides and halides in our tests, it told rightly whether a magnet has a net moment or is an antiferromagnet in 82 of 96, made strong magnets' net moments 14% too large on average, and gave moments to 13 of 22 that have no magnetic order. Its competing phases and elements may have used any of our builds. Put on one zero, their energies agreed within 0.13 meV per atom in nine of ten, but about one magnetic run in fifty ended in another state."}, "notes": ["The moments are spins alone, and a site's is that within a sphere whose radius is about 0.4 of its atom's shortest bond.", "A label such as Fe1 counts that element's sites, in the structure's order.", "Moments that are too large can reverse the polarisation's sign, as they do in iron.", "r²SCAN puts the magnetic metals Cr, Fe and Co too low in energy beside many of their compounds, so one that has been made can seem unstable, most of all where that element is among its competing phases.", "In our tests r²SCAN made most magnetic metals' net moments too large, a few by over half. A weak moment can be several times too large, and even a large one may not be real."], "caution": "Some of these results are doubtful; see the notes after them.", "values": {"magnetic_order": "ferromagnetic", "kind_of_order_is_decided_in_this_method": true, "net_moment_μB_per_formula_unit": 53.43, "magnetisation_T": 2.02, "site_moments_μB": {"Sc": -0.38, "Fe1": 3.11, "Fe2": 2.46, "Fe3": 2.55, "B": -0.22}, "spin_polarisation_at_fermi_level_percent": -56, "list_of_orders": [{"order": "parallel spins", "energy_meV_per_magnetic_atom": 0}, {"order": "spins opposed in none of the Fe3–Fe3 pairs at 2.28 Å, all of the Fe1–Fe2 pairs at 2.49 Å, none of the Fe2–Fe2 pairs at 2.49 Å and none of the Fe2–Fe3 pairs at 2.64 Å", "energy_meV_per_magnetic_atom": 95}, {"order": "spins opposed in none of the Fe3–Fe3 pairs at 2.28 Å, none of the Fe1–Fe2 pairs at 2.49 Å, none of the Fe2–Fe2 pairs at 2.49 Å and 1/3 of the Fe2–Fe3 pairs at 2.64 Å", "energy_meV_per_magnetic_atom": 178}, {"order": "spins opposed in all of the Fe3–Fe3 pairs at 2.28 Å, all of the Fe1–Fe2 pairs at 2.49 Å, all of the Fe2–Fe2 pairs at 2.49 Å and half of the Fe2–Fe3 pairs at 2.64 Å", "energy_meV_per_magnetic_atom": 385}]}, "structure": {"cell": {"a": 10.726}, "sites": [["Sc", "4a", 0, 0, 0], ["Fe", "8c", 0.25, 0.25, 0.25], ["Fe", "32f", 0.3839, 0.3839, 0.3839], ["Fe", "48h", 0, 0.1749, 0.1749], ["B", "24e", 0.2707, 0, 0]], "relaxed_in": "r²SCAN", "starting_structure": "a calculated one from the Alexandria database"}, "ground_state": {"method": "r²SCAN", "program": "dft", "energy_above_hull_meV_per_atom": 65}, "notes_on_the_results": {"notes": ["By their coarse meshes of k-points, the list's energies can be several meV off.", "The polarisation is averaged over about 0.1 eV, and is negative since it favours the minority spin.", "The opposed moments on Sc are too small to count in the order's name, and over 0.5 μB they would make it ferrimagnetic.", "This is the lowest state found from 12 collinear starts. The list's distances and energies, per Fe, are from rougher runs with fewer k-points, on the structure relaxed from parallel spins. With the two compared states relaxed and with the full k-points, the best other state lies 94 meV per Fe higher. The list leaves out further states, from +235 up."]}}